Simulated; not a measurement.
{"formula": "Tl2PbI2Br2", "space_group": "I4/mmm", "property": "band gap", "method": {"name": "HSE06, without phonons or spin–orbit coupling, but for the values that name the coupling", "program": "dft", "known_error": "In our tests on ten halides of Tl or Pb, HSE06 without spin–orbit coupling missed the measured gap by 0.3 eV on average, either way."}, "notes": ["The change that spin–orbit coupling makes to the gap is from HSE06 made self-consistent with it.", "If this is a halide perovskite, its gap with the coupling is far too narrow: in our tests by 0.5 eV with germanium, and in static cubic cells by 1.1 to 2.1 with tin and 1.5 with lead.", "Coordinates of k are in the reciprocal axes of the conventional cell."], "structure": {"cell": {"a": 5.782, "c": 17.361}, "sites": [["Tl", "4e", 0, 0, 0.3702], ["Pb", "2a", 0, 0, 0], ["I", "4e", 0, 0, 0.1819], ["Br", "4c", 0, 0.5, 0]], "relaxed_in": "r²SCAN+rVV10", "starting_structure": "a calculated one from the Alexandria database"}, "values": {"band_gap_eV": 2.54, "gap_type": "direct", "valence_top_at": "zone-boundary point k = (0.5, 0.5, 0)", "conduction_bottom_at": "zone-boundary point k = (0.5, 0.5, 0)", "least_direct_gap_eV": 2.54, "band_gap_with_spin_orbit_eV": 1.61, "least_direct_gap_with_spin_orbit_eV": 1.61}, "ground_state": {"method": "r²SCAN+rVV10", "program": "dft", "energy_above_hull_meV_per_atom": 103, "band_gap_eV": 2.28, "band_gap_with_spin_orbit_eV": 1.37, "magnetic_order": "none"}, "run_times": {"this_property": ["HSE06 single point with band energies (7 atoms, 32 k-points, bands at 3 k-points): 13 s on 16 vCPUs (Intel Xeon).", "HSE06 single point (7 atoms, 16 k-points): 7 s on 16 vCPUs (Intel Xeon).", "HSE06+SOC single point (7 atoms, 16 k-points): 46 s on 16 vCPUs (Intel Xeon).", "Together these used 18 vCPU-minutes."]}}